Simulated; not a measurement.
{"formula": "MgPt6Al5", "space_group": "C2/m", "property": "optical response and colour of a metal", "method": {"name": "r²SCAN", "program": "dft", "known_error": "In our tests on 21 metals, its reflectance near 633 nm missed the measured one by 4 percentage points in the median, but by 19 to 28 in copper, TiN and AuAl₂, and in an earlier test by 38 in VN."}, "notes": ["The spectrum is that of independent particles, without local fields or spin–orbit coupling. The free electrons' damping isn't calculated, but taken as 0.1 eV. The transitions between bands are smeared by 0.1 eV, and their lifetimes, which would smooth peaks and dips, are left out.", "A reflectance is a flat surface's at normal incidence, and the colour is that of its mirror reflection in daylight. They and ε are means over polarisations. The film is free-standing and has that mean ε, and the sunlight is AM1.5G. The sphere is far smaller than the wavelength, and a value for a range is a mean over photon energy.", "The lowest plasmon is taken as the first energy at which ε₁ rises through zero with an ε₂ under 2, or under 5 if that zero is sharp. The strongest peak of energy loss can lie far higher. Over 8 eV ε₁ often grazes zero, so the plasmon can be many eV wide, and another zero could have counted. Its energy hasn't been tested against measurement."], "values": {"unscreened_plasma_energy_of_free_electrons_eV": 6.71, "least_unscreened_plasma_energy_over_polarisations_eV": 5.22, "polarisation_of_plasmon_and_onset": "in the direction in which the crystal conducts best", "lowest_plasmon_eV": 19.62, "interband_onset_eV": null, "reflectance_percent": {"450 nm": 52, "550 nm": 58, "633 nm": 58, "650 nm": 58}, "permittivity_at_633_nm": {"ε1": -7.8, "ε2": 13}, "interband_ε2": {"0.5 eV": 49, "0.75 eV": 35, "1 eV": 21, "1.25 eV": 15, "1.5 eV": 12, "2 eV": 13, "3 eV": 9.0, "5 eV": 6.3}, "plasmonic_quality_−ε1/ε2_at_633_nm": 0.58, "colour_CIELAB": {"L*": 80, "a*": -2, "b*": 5, "C*": 5}, "sunlight_absorbed_by_an_opaque_piece_percent": 32, "daylight_through_a_10_nm_film_percent": 34, "width_of_hyperbolic_range_eV": 0.0, "absorption_of_a_small_sphere_in_water_um2_per_um3": {"400 to 700 nm": 20, "700 to 1350 nm": 5.9}, "mean_interband_ε2_from_800_to_2500_nm": 24}, "structure": {"cell": {"a": 12.921, "b": 6.618, "c": 4.222, "beta": 104.07}, "sites": [["Mg", "2a", 0, 0, 0], ["Pt", "4h", 0, 0.2701, 0.5], ["Pt", "8j", 0.1705, 0.2643, 0.1758], ["Al", "2b", 0, 0.5, 0], ["Al", "4i", 0.16, 0, 0.6543], ["Al", "4i", 0.328, 0, 0.322]], "relaxed_in": "r²SCAN", "starting_structure": "a calculated one from the Alexandria database"}, "ground_state": {"method": "r²SCAN", "program": "dft", "energy_above_hull_meV_per_atom": 78, "magnetic_order": "none"}, "notes_on_the_results": {"notes": ["The free electrons' plasma energy is 6.71 eV (7.6 along b, 7.1 at 41° from c and 5.2 at 27° from a). The plasmon is given for light polarised in the direction in which the crystal conducts best. That polarisation's ε₁ first rises through zero at 4.58 eV, but with an ε₂ of 5.0 that is too damped to count as a plasmon. With such a loss a zero counts only if its width is under a fifth of its energy, and this one's width is more than that energy. The lowest zero that is sharp, or has little loss, is the plasmon at 19.62 eV.", "For light polarised in the direction in which the crystal conducts best, the ε₂ of the transitions between bands is already over 1 at 0.3 eV, the lowest energy that is looked at, so no onset is given. A clear window, in which it stays under 1 just above the plasmon, is looked for only where the plasmon lies under 5 eV.", "At 633 nm, by axis, ε is −13 + 14i at 43° from c, −12 + 18i along b and 2.3 + 8.0i at 29° from a. Depending on the polarisation, the reflectance runs from 34 to 71%, a contrast of 37 points.", "The absorption of a small sphere of it in water has no strong, clear peak between 0.5 and 5 eV, but rises to 58 μm² per μm³ by 5 eV. The sphere's plasmon needs ε₁ near −3.5 and a small ε₂.", "From 1.76 eV to 4.58 eV, ε₁ is negative for one polarisation and positive for another, and that is the widest of several such stretches. But to count as hyperbolic it has to be larger in size than ε₂ in both, and no such range is 0.05 eV wide. Within that stretch it comes nearest at 2.52 eV, where ε is −8.0 + 7.4i at 42° from c and 6.5 + 8.9i at 28° from a."]}, "run_times": {"this_property": ["r²SCAN single point with independent-particle optics (12 atoms, 384 k-points, 152 bands, k·p interpolation between the k-points): 78 s on 16 vCPUs (AMD EPYC)."]}}